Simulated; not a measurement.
{"formula": "MnCPH6Cl3", "space_group": "P1", "property": "magnetic ground state among collinear orders", "method": {"name": "r²SCAN+rVV10", "program": "dft", "known_error": "On insulators without a U in our tests, it told rightly whether a magnet has a net moment or is an antiferromagnet in 124 of 135, missed measured ordered moments by 0.4 μB on average, and gave an order to 9 of 22 that really have none. Its competing phases and elements may have used any of our builds. Put on one zero, their energies agreed within 0.13 meV per atom in nine of ten, but about one magnetic run in fifty ended in another state."}, "notes": ["The moments are spins alone, and a site's is that within a sphere whose radius is about 0.4 of its atom's shortest bond.", "A label such as Mn1 counts that element's sites, in the structure's order.", "Without a U, the gap in r²SCAN+rVV10 of a compound with moments on an open d shell can be several times too narrow."], "caution": "Some of these results are doubtful; see the notes after them.", "structure": {"cell": {"a": 6.23, "b": 7.428, "c": 8.407, "alpha": 115.8, "beta": 98.65, "gamma": 93.97}, "sites": [["Mn", "1a", 0, 0, 0], ["Mn", "1a", 0.4977, 0.003, 0.9983], ["C", "1a", 0.1398, 0.3864, 0.7313], ["C", "1a", 0.6356, 0.7861, 0.4577], ["P", "1a", 0.3036, 0.2548, 0.5746], ["P", "1a", 0.7649, 0.636, 0.2793], ["H", "1a", 0.1518, 0.3347, 0.835], ["H", "1a", 0.2006, 0.5476, 0.7924], ["H", "1a", 0.2224, 0.0492, 0.476], ["H", "1a", 0.3175, 0.328, 0.4475], ["H", "1a", 0.4655, 0.7159, 0.4278], ["H", "1a", 0.5174, 0.2688, 0.664], ["H", "1a", 0.6427, 0.9365, 0.4654], ["H", "1a", 0.6506, 0.6028, 0.1104], ["H", "1a", 0.7217, 0.7943, 0.5838], ["H", "1a", 0.7898, 0.4497, 0.2788], ["H", "1a", 0.9702, 0.3567, 0.6602], ["H", "1a", 0.976, 0.7314, 0.2994], ["Cl", "1a", 0.1845, 0.8837, 0.7292], ["Cl", "1a", 0.2635, 0.8355, 0.1284], ["Cl", "1a", 0.3024, 0.3068, 0.1443], ["Cl", "1a", 0.6922, 0.7033, 0.8529], ["Cl", "1a", 0.7453, 0.1895, 0.8957], ["Cl", "1a", 0.8149, 0.1159, 0.2753]], "relaxed_in": "r²SCAN+rVV10", "starting_structure": "a calculated one from the Alexandria database"}, "values": {"magnetic_order": "antiferromagnetic", "kind_of_order_is_decided_in_this_method": true, "net_moment_μB_per_formula_unit": 0.0, "site_moments_μB": {"Mn1": [4.4, -4.4], "Mn2": [4.39, -4.39]}, "list_of_orders": [{"order": "the ground state's order (spins opposed in all of the Mn1–Mn2 pairs at 3.13 Å, all at 3.16 Å, all of the Mn1–Mn1 pairs at 7.42 Å and none of the Mn1–Mn2 pairs at 8.35 Å)", "energy_meV_per_magnetic_atom": -33}, {"order": "spins opposed in all of the Mn1–Mn2 pairs at 3.13 Å, all at 3.16 Å, all of the Mn1–Mn1 pairs at 7.42 Å and all of the Mn1–Mn2 pairs at 8.35 Å", "energy_meV_per_magnetic_atom": -33}, {"order": "spins opposed in all of the Mn1–Mn2 pairs at 3.13 Å, all at 3.16 Å, none of the Mn1–Mn1 pairs at 7.42 Å and all of the Mn1–Mn2 pairs at 8.35 Å", "energy_meV_per_magnetic_atom": -33}, {"order": "parallel spins", "energy_meV_per_magnetic_atom": 0}]}, "ground_state": {"method": "r²SCAN+rVV10", "program": "dft", "energy_above_hull_meV_per_atom": 0}, "notes_on_the_results": {"notes": ["By their coarse meshes of k-points, the list's energies can be several meV off.", "The crystal's relaxation began in space group P1 with 48 atoms in the primitive cell, and ended within 0.03 Å of a smaller cell in that group.", "Spins are opposed in all of the Mn1–Mn2 pairs at 3.10 Å and in all at 3.13 Å. The spins form alternating (2 −1 0) layers, 2.9 Å apart.", "This is the lowest state found from 18 collinear starts. The list's distances and energies, per Mn, are from rougher runs with fewer k-points, on the structure relaxed from parallel spins. With the two compared states relaxed and with the full k-points, this state lies 35 meV per Mn below parallel spins. The list leaves out further states, from −33 up."]}}